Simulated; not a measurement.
{"formula": "La6Co2Pt", "space_group": "P-31m", "property": "magnetic ground state among collinear orders", "method": {"name": "r²SCAN+rVV10", "program": "dft", "known_error": "On metals of V to Ni other than oxides and halides in our tests, it told rightly whether a magnet has a net moment or is an antiferromagnet in 82 of 96, made strong magnets' net moments 14% too large on average, and gave moments to 13 of 22 that have no magnetic order. Its competing phases and elements may have used any of our builds. Put on one zero, their energies agreed within 0.13 meV per atom in nine of ten, but about one magnetic run in fifty ended in another state."}, "notes": ["The values leave out spin–orbit coupling.", "r²SCAN puts the magnetic metals Cr, Fe and Co too low in energy beside many of their compounds, so one that has been made can seem unstable, most of all where that element is among its competing phases."], "values": {"magnetic_order": "none", "kind_of_order_is_decided_in_this_method": true, "net_moment_μB_per_formula_unit": 0.0}, "structure": {"cell": {"a": 7.087, "c": 6.658}, "sites": [["La", "6k", 0.3513, 0, 0.226], ["Co", "2c", "1/3", "2/3", 0], ["Pt", "1a", 0, 0, 0]], "relaxed_in": "r²SCAN+rVV10", "starting_structure": "a calculated one from the Alexandria database"}, "ground_state": {"method": "r²SCAN+rVV10", "program": "dft", "energy_above_hull_meV_per_atom": 133}, "notes_on_the_results": {"notes": ["No lower state came from starting with parallel or opposed spins. The first, coarse run had moments, which died in the relaxation."]}}